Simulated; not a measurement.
{"formula": "Mg3CdTe4", "space_group": "P-43m", "property": "a dopant's or impurity's charge states, levels and formation energy", "of": {"defect": "Ga on Cd's site"}, "series": ["Guests on Cd's site in Mg3CdTe4 (P-43m)", "Ga on Cd's site in different crystals"], "results": {"r²SCAN+rVV10": {"method": {"name": "r²SCAN+rVV10 supercell at one k-point, searched from several starting structures in PBEsol, corrected for its size, and set against HSE06's band edges, with the energies of the states that are stable or nearly so from a larger supercell of 96 atoms", "program": "VASP 6.6.1 for the supercells and the alignment of the band edges, and our DFT code for the host's permittivities, gap in HSE06 and competing phases, with our own scripts for the search, the relaxations and the size correction", "known_error": "As it's run here, 16 levels of single donors were 0.12 eV from measured ones on average, or 39% of their mean depth. It gave no value for 4 more, which may be the harder ones. The tests of the method as it's run here weren't blind: the calculation, and our rules for which values count, were refined after results on those cases had been seen, though nothing was fitted to them. With earlier builds and no larger supercell, a blind test missed our pass mark on 20 donors, whose depths were 0.15 eV from measured ones on average (75% of the mean depth). Formation energies were checked only for 8 interstitial 3d metals in Si, and were 0.43 eV (16%) from measured ones on average, and mostly too low.", "formation_energies": "They are VASP's, all lowered by 0.01 eV, which is our DFT code's difference from it on single points at a charge of +1, each with its own elements. That is because VASP's PAW files here are lighter."}, "values": {"host_band_gap_in_HSE06_eV": 2.75, "stable_charges": null, "transition_levels": [{"charges": "+1/0", "above_valence_band_eV": null, "below_conduction_band_eV": null}, {"charges": "0/-1", "above_valence_band_eV": null, "below_conduction_band_eV": null}], "formation_energy_with_fermi_level_at_valence_band_top_eV": {"+1": -0.98, "0": null, "-1": 3.21}, "formation_energy_with_fermi_level_in_mid_gap_eV": null, "growth_for_these_energies": {"favours_the_defect": "most", "chemical_potentials_from_elements_at_0_K_eV": {"Ga": 0.0, "Cd": -0.2}, "in_equilibrium_with": ["solid GaTe from the Materials Project", "solid CdTe from the Materials Project"]}, "unpaired_electrons": {"+1": 0, "0": 1, "-1": 0}}, "bader_charges": {"method": "Bader's partition of r²SCAN+rVV10's density in our DFT code, on VASP's structures and spins, in units of e. They are usually much smaller than formal charges.", "by_the_cell's_charge": {"+1": {"guest": 0.77, "atom_that_it_replaces": 0.62, "nearest_neighbours": [{"element": "Te", "count": 4, "mean_charge": -1.22, "in_the_perfect_crystal": -1.36}]}, "−1": {"guest": 0.24, "atom_that_it_replaces": 0.62, "nearest_neighbours": [{"element": "Mg", "count": 3, "mean_charge": 1.6, "in_the_perfect_crystal": 1.6}, {"element": "Te", "count": 3, "mean_charge": -1.42, "in_the_perfect_crystal": -1.36}]}}}, "second_code": {"method": "Our DFT code repeated the stable states in r²SCAN+rVV10 as single points on VASP's structures and spins, with its own PAW files and its own energies of the elements. It then searched each for a lower electronic state, with the spin free and the atoms held. The structures, the band edges, any change in a larger supercell and any hydrogen-like estimate are taken from the first calculation, so those aren't checked. For a localised carrier only the closed shell at its structure was repeated, since its energy is taken from that.", "search_by_charge": {"+1": "It found no state more than 0.05 eV lower.", "−1": "It found no state more than 0.05 eV lower."}}}, "HSE06": {"method": {"name": "HSE06 supercell at one k-point, with the atoms relaxed from where r²SCAN+rVV10 left them after a search in PBEsol, and corrected for its size, with r²SCAN+rVV10's changes of energy in a larger supercell of 96 atoms", "program": "Our DFT code, after the semilocal runs in VASP 6.6.1, with our own scripts for the search, the relaxations and the size correction", "known_error": "As it's run here, 19 levels of single donors were 0.10 eV from measured ones on average, or 32% of their mean depth. It gave no value for 1 more, which may be the harder ones. The tests of the method as it's run here weren't blind: the calculation, and our rules for which values count, were refined after results on those cases had been seen, though nothing was fitted to them. With an earlier build of VASP, no larger supercell and the atoms held, a blind test missed our pass mark on 20 donors, whose depths were 0.13 eV from measured ones on average (59% of the mean depth)."}, "values": {"host_band_gap_eV": 2.75, "stable_charges": [1, 0, -1], "transition_levels": [{"charges": "+1/0", "above_valence_band_eV": 2.08, "below_conduction_band_eV": 0.67}, {"charges": "0/-1", "above_valence_band_eV": 2.14, "below_conduction_band_eV": 0.62}], "capture_of_a_carrier": {"charge_before": 0, "captures": "hole", "zero_phonon_line_eV": 2.08, "relaxation_energy_eV": 0.48, "mean_phonon_energy_meV": 19, "huang_rhys_factor": 25.2, "classical_barrier_to_nonradiative_capture_eV": 1.33, "emission_peak_if_radiative_eV": 1.6, "emission_width_at_300_K_eV": 0.38}}}, "DD-RSH-CAM": {"method": {"name": "DD-RSH-CAM supercell at one k-point, with the atoms relaxed from where r²SCAN+rVV10 left them after a search in PBEsol, and corrected for its size, with r²SCAN+rVV10's changes of energy in a larger supercell of 96 atoms", "program": "Our DFT code, after the semilocal runs in VASP 6.6.1, with our own scripts for the search, the relaxations and the size correction", "known_error": "As it's run here, 20 levels of single donors were 0.15 eV from measured ones on average, or 50% of their mean depth, and mostly too deep. The tests of the method as it's run here weren't blind: the calculation, and our rules for which values count, were refined after results on those cases had been seen, though nothing was fitted to them. With an earlier build of VASP, no larger supercell and the atoms held, a blind test missed our pass mark on 17 donors, whose depths were 0.19 eV from measured ones on average (79% of the mean depth)."}, "values": {"host_band_gap_eV": 3.36, "stable_charges": [1, 0, -1], "transition_levels": [{"charges": "+1/0", "above_valence_band_eV": 2.5, "below_conduction_band_eV": 0.86}, {"charges": "0/-1", "above_valence_band_eV": 2.52, "below_conduction_band_eV": 0.84}], "capture_of_a_carrier": {"charge_before": 0, "captures": "hole", "zero_phonon_line_eV": 2.5, "relaxation_energy_eV": 0.52, "mean_phonon_energy_meV": 19, "huang_rhys_factor": 27.1, "classical_barrier_to_nonradiative_capture_eV": 1.89, "emission_peak_if_radiative_eV": 1.98, "emission_width_at_300_K_eV": 0.39}}}}, "formation_energy_from_the_elements_in_mid_gap": {"about": "The guest comes from its element at 0 K, and any atom that it replaces returns to its own, so no compound limits their chemical potentials. The Fermi level is in the middle of HSE06's gap, and each method has its own lowest charge there. The elements have r²SCAN's structures and magnetic orders in each method, but for weak moments and moves worth under 0.05 eV, and any change that r²SCAN found in a larger supercell is added in each. Unless it's noted otherwise, the r²SCAN and rev-vdW-DF2 values are VASP's, shifted by our DFT code's difference from it on single points in r²SCAN. The HSE06 value comes from the same code and supercells as its levels, with no dispersion forces. The rev-vdW-DF2 value comes from single points in VASP on r²SCAN's structures and spins, at each charge within 0.5 eV of the lowest in r²SCAN. HSE06's and rev-vdW-DF2's formation energies haven't been checked against measurements.", "r²SCAN+rVV10": {"no_value": "It isn't settled in this method."}, "HSE06": {"program": "our DFT code", "charge": 1, "energy_eV": 0.58, "by_charge_with_fermi_level_at_valence_band_top_eV": {"+1": -0.79, "0": 1.29, "−1": 3.43}}, "rev-vdW-DF2": {"no_value": "It isn't settled in this method."}}, "explaining_quantities": {"about": "These are for the first supercell, and the charges that came out stable, except those whose energy is only an estimate. Each functional relaxes from the last one's structure, and stops once it's predicted to gain under 8 meV more (16 in r²SCAN, after its first step), so distances may be a few hundredths of an Å off its own minimum, or still the last one's. One k-point can split bonds that should be equal, by as much as 6% for a soft centre in a narrow gap, and so a splitting of that size doesn't show a real distortion. A guest's move off its site may be false too. Orbitals are Kohn–Sham ones at the supercell's one k-point, which misses the band edges, and count from that functional's own valence-band top with no correction for the cell's charge, so they aren't transition levels. The nearest atoms needn't all be bonded.", "host_band_edges_on_r²SCAN+rVV10's_structure_with_the_mean_potentials_aligned": {"r²SCAN+rVV10": {"valence_band_top_eV": 0.0, "conduction_band_bottom_eV": 2.4}, "HSE06": {"valence_band_top_eV": -0.29, "conduction_band_bottom_eV": 2.46}}, "host_static_permittivity_in_r²SCAN_principal_values": [7.9, 7.9, 7.9], "r²SCAN+rVV10": {"moments_and_shares": "within VASP's atomic spheres", "nearest_atoms_of_the_replaced_atom_Å": {"Te": [2.83, 2.83, 2.83, 2.83]}, "by_charge": {"+1": {"is_settled": false, "no_atom_moved_in_this_functional": true, "nearest_atoms_Å": {"Te": [2.68, 2.68, 2.68, 2.68]}, "guest_off_its_site_Å": 0.01, "largest_move_of_a_host_atom_Å": 0.16, "the_cell's_moment_μB": 0, "highest_filled_orbital": {"eV": -0.33, "percent_on_the_guest": 0}, "lowest_empty_orbital": {"eV": 2.08, "percent_on_the_guest": 41}}, "0": {"is_settled": false, "nearest_atoms_Å": {"Te": [2.82, 2.82, 2.82, 2.82]}, "guest_off_its_site_Å": 0.02, "largest_move_of_a_host_atom_Å": 0.02, "percent_of_the_trapped_carrier_on_the_guest": 38}, "-1": {"is_settled": false, "nearest_atoms_Å": {"Te": [2.88, 2.89, 2.9], "Mg": [3.14, 3.15, 3.16]}, "guest_off_its_site_Å": 2.0, "largest_move_of_a_host_atom_Å": 0.28, "the_cell's_moment_μB": 0, "highest_filled_orbital": {"percent_on_the_guest": 36}, "lowest_empty_orbital": {"eV": 3.19, "percent_on_the_guest": 6}}}}, "HSE06": {"moments_and_shares": "Hirshfeld's and Voronoi's, in our DFT code", "nearest_atoms_of_the_replaced_atom_Å": {"Te": [2.83, 2.83, 2.83, 2.83]}, "by_charge": {"+1": {"nearest_atoms_Å": {"Te": [2.65, 2.65, 2.65, 2.65]}, "guest_off_its_site_Å": 0.01, "largest_move_of_a_host_atom_Å": 0.19, "the_cell's_moment_μB": 0, "highest_filled_orbital": {"eV": -0.34, "percent_on_the_guest": 0}, "lowest_empty_orbital": {"eV": 2.67, "percent_on_the_guest": 23}}, "0": {"no_atom_moved_in_this_functional": true, "nearest_atoms_Å": {"Te": [2.82, 2.82, 2.82, 2.82]}, "guest_off_its_site_Å": 0.02, "largest_move_of_a_host_atom_Å": 0.02, "the_cell's_moment_μB": 1, "moment_on_the_guest_μB": 0.25, "highest_filled_orbital": {"eV": 1.88, "percent_on_the_guest": 24}, "lowest_empty_orbital": {"eV": 2.6, "percent_on_the_guest": 25}}, "-1": {"no_atom_moved_in_this_functional": true, "nearest_atoms_Å": {"Te": [2.88, 2.89, 2.9], "Mg": [3.14, 3.15, 3.16]}, "guest_off_its_site_Å": 2.0, "largest_move_of_a_host_atom_Å": 0.28, "the_cell's_moment_μB": 0, "highest_filled_orbital": {"eV": 0.96, "percent_on_the_guest": 28}, "lowest_empty_orbital": {"eV": 3.63, "percent_on_the_guest": 6}}}}, "DD-RSH-CAM": {"moments_and_shares": "Hirshfeld's and Voronoi's, in our DFT code", "nearest_atoms_of_the_replaced_atom_Å": {"Te": [2.84, 2.84, 2.84, 2.84]}, "by_charge": {"+1": {"nearest_atoms_Å": {"Te": [2.65, 2.65, 2.65, 2.65]}, "guest_off_its_site_Å": 0.01, "largest_move_of_a_host_atom_Å": 0.19, "the_cell's_moment_μB": 0, "highest_filled_orbital": {"eV": -0.35, "percent_on_the_guest": 0}, "lowest_empty_orbital": {"eV": 3.32, "percent_on_the_guest": 23}}, "0": {"no_atom_moved_in_this_functional": true, "nearest_atoms_Å": {"Te": [2.82, 2.83, 2.83, 2.83]}, "guest_off_its_site_Å": 0.02, "largest_move_of_a_host_atom_Å": 0.02, "the_cell's_moment_μB": 1, "moment_on_the_guest_μB": 0.26, "highest_filled_orbital": {"eV": 2.04, "percent_on_the_guest": 25}, "lowest_empty_orbital": {"eV": 3.24, "percent_on_the_guest": 26}}, "-1": {"no_atom_moved_in_this_functional": true, "nearest_atoms_Å": {"Te": [2.88, 2.9, 2.9], "Mg": [3.14, 3.15, 3.16]}, "guest_off_its_site_Å": 2.0, "largest_move_of_a_host_atom_Å": 0.28, "the_cell's_moment_μB": 0, "highest_filled_orbital": {"eV": 1.08, "percent_on_the_guest": 29}, "lowest_empty_orbital": {"eV": 4.26, "percent_on_the_guest": 7}}}}}, "structure": {"host": {"relaxed_in": "r²SCAN+rVV10", "relaxed_by": "our DFT code", "cell": {"a": 6.458}, "sites": [["Mg", "3c", 0, 0.5, 0.5], ["Cd", "1a", 0, 0, 0], ["Te", "4e", 0.2529, 0.2529, 0.2529]], "starting_structure": "an ordered model of a disordered alloy, made by putting other elements into a structure from the Materials Project or the Crystallography Open Database and relaxing it with the learned potential PET-OMat"}, "defect_in_r²SCAN+rVV10": {"supercell_vectors_Å": [[6.458, -6.458, 6.458], [6.458, -6.458, -6.458], [6.458, 12.917, 0.0]], "the_16_nearest_atoms_from_the_guest_by_charge_Å": {"+1, not settled": [["Te", 1.55, 1.55, 1.54], ["Te", -1.55, -1.55, 1.54], ["Te", -1.55, 1.55, -1.54], ["Te", 1.55, -1.55, -1.55], ["Mg", 3.22, 0.05, -3.22], ["Mg", -3.22, -0.04, -3.22], ["Mg", -0.05, -3.22, -3.22], ["Mg", -3.22, 0.04, 3.22], ["Mg", 0.04, -3.23, 3.21], ["Mg", 0.05, 3.23, -3.22], ["Mg", 3.23, -0.03, 3.22], ["Mg", -0.03, 3.24, 3.21], ["Mg", 3.22, -3.23, 0.04], ["Mg", -3.22, 3.24, 0.04], ["Mg", -3.23, -3.22, -0.05], ["Mg", 3.23, 3.22, -0.05]], "0, not settled": [["Te", 1.61, -1.63, -1.63], ["Te", -1.64, -1.61, 1.64], ["Te", 1.61, 1.64, 1.64], ["Te", -1.63, 1.64, -1.62], ["Mg", 3.22, 0.01, -3.22], ["Mg", -0.01, -3.22, -3.22], ["Mg", 3.22, -3.22, 0.01], ["Mg", -0.01, -3.22, 3.24], ["Mg", 3.22, 0.01, 3.24], ["Mg", -3.24, 0.01, -3.22], ["Mg", 3.22, 3.24, 0.01], ["Mg", -3.24, -3.22, 0.02], ["Mg", -0.01, 3.24, -3.22], ["Mg", -3.24, 3.24, 0.01], ["Mg", -0.02, 3.24, 3.24], ["Mg", -3.24, 0.02, 3.24]], "-1, not settled": [["Te", -0.43, 2.81, -0.46], ["Te", 2.82, -0.44, -0.45], ["Te", -0.43, -0.45, 2.83], ["Mg", -2.04, -2.07, 1.21], ["Mg", -2.04, 1.21, -2.07], ["Mg", 1.23, -2.06, -2.06], ["Te", -3.66, -0.49, -0.49], ["Te", -0.45, -0.48, -3.69], ["Te", -0.46, -3.69, -0.48], ["Te", 2.63, 2.62, 2.64], ["Mg", -2.04, 4.37, 1.16], ["Mg", 4.38, -2.05, 1.15], ["Mg", -2.04, 1.16, 4.39], ["Mg", 1.17, 4.37, -2.07], ["Mg", 1.17, -2.07, 4.39], ["Mg", 4.4, 1.15, -2.07]]}}}, "notes": {"on all the methods": ["Charges from +1 to −1 were calculated, in a supercell of 48 atoms whose images lie 11.2 Å apart. There, at one mean-value k-point, away from Γ, VASP relaxed 34 defect structures with PBEsol, and then, with r²SCAN+rVV10, the best at each charge that the defect held. A relaxation stops, often at its first step in the second functional, once it is predicted to gain under 4 meV more in the first or 8 meV in the second (16 after its first step), and that gain is counted. One that runs out of steps may have up to 50 meV left. The size correction (after Kumagai and Oba) uses a static permittivity of 7.9. Of the structures in PBEsol, 20 began from random distortions, at charges of +1, 0 and −1. Where PBEsol left other forms near the best there, the lowest few were relaxed in r²SCAN+rVV10 too. Last, two in PBEsol began from the best structure of a nearby charge. That stage, with its finds carried to nearby charges, lowered the first supercell's own state by 0.25 eV at −1.", "At a charge of −1 it has moved so far that it is really an interstitial beside a vacancy.", "Only the nearest neighbours are listed, so longer bonds may be left out.", "Every value leaves out spin–orbit coupling, which in r²SCAN+rVV10 narrows the host's gap by 0.26 eV (11%).", "The host was relaxed with its symmetry kept. On a coarser k-mesh that both codes took, VASP's gap with the supercell's PAW files differs from our DFT code's in HSE06 by −0.081 eV (−3.0%), and in DD-RSH-CAM by −0.085 eV (−2.5%). The conduction-band bottom is set by our DFT code's gap, so depths below it from VASP's cells would change by as much against VASP's own.", "DD-RSH-CAM's share of exact exchange comes from the electronic permittivity in r²SCAN, and wasn't made self-consistent. Fitted to the screening in the random-phase approximation on r²SCAN's bands, its inverse range is 1.11 Å⁻¹.", "The search can still miss a lower structure. In 91 settled defects of a random sample, twelve further random starting structures at each charge that they held lowered the least energy at some Fermi level by over 0.1 eV in 11, in r²SCAN's first supercell. The median of those falls was 0.4 eV (17% of the gap), and the largest 1.9 eV. Counting unstable charges too, 27 of 424 states fell by over 0.1 eV. This record's values include no such further random structures.", "At a charge of −1, the stage with random starts replaced the search's earlier state, for a gain of under 0.5 eV. That earlier state didn't go on to any larger supercell or hybrid, where it could be the lower. ", "To scale any error here, 0.1 eV is 3.6% of this crystal's gap in HSE06. The tests and other runs of ours that the methods' notes cite mostly used earlier builds of the programs."], "on r²SCAN+rVV10": ["Aligned by the mean electrostatic potential, HSE06's valence-band top lies 0.29 eV below r²SCAN+rVV10's, and its conduction-band bottom 0.06 eV above r²SCAN+rVV10's, whose gap is 2.40 eV with the supercell's settings. Unless it is said below, a deep level stays put while those edges move, so its depth changes by that edge's shift.", "With r²SCAN+rVV10, VASP also relaxed the states that are stable or nearly so in a larger supercell, of 96 atoms whose images lie 15.8 Å apart, and corrected them likewise. That changed their energies by +0.01 eV at +1, −0.03 eV at 0 with the electron trapped and −0.06 eV at −1. The results include those changes, while the structures and the relaxation that follows a capture are the first cell's. Any other charge takes the change of the nearest one that was repeated without a trapped carrier. Counting from the valence-band top, the first cell alone gave (+1/0) at 1.76 eV; (0/−1) unsettled at 2.50 eV. Not all of that is settled.", "The charges' crossing (+1/−1) lies 2.10 eV above the valence-band top.", "At a charge of +1, it has 4 Te at 2.68 Å, where Cd had 4 Te at 2.83 Å. At a charge of −1, it has 3 Te at 2.89 Å and 3 Mg at 3.15 Å, where Cd had 4 Te at 2.83 Å (of which 1 Te is now 4.55 Å away), and lies 2.0 Å off the site. At a charge of 0 the defect has the localised electron. 38% of its orbital is on one Ga, with 50% in all on four Te nearby. The Ga's 4 bonds to Te, of 2.68 Å, lengthen by 0.14 Å.", "These energies put the crystal 1 meV per atom above its competing phases of other formulas, which is within the functional's error, so it is taken as level with them, which narrows the chemical potentials' range or fixes them.", "The following capture's numbers are only for information, and aren't settled, since the energy of one of its two charges isn't. At a charge of 0 the defect can capture a hole from the valence-band top, which frees 1.72 eV. The atoms then move, by 3.9 amu^½ Å in mass-weighted distance, and give 0.45 eV to phonons, so the emission peaks at 1.27 eV. Of that relaxation, 0.08 eV is the correction for the cell's size, mostly for the ions' polarisation beyond it. The motion and its forces are only those within the cell. By the forces that set off that motion, the phonons' mean energy is 19 meV, and so the Huang–Rhys factor is 24. That makes the band 0.22 eV wide at half its height in the cold, and 0.37 eV at 300 K. The two states' parabolas cross 0.88 eV up, which is the classical barrier to capture without light. Any error in HSE06's gap passes into these energies.", "At a charge of 0 the electron is loosely trapped. In our tests such ones came out up to 1.1 eV deeper than in HSE06, so that charge's energy and levels aren't settled. That charge may be the lowest in mid-gap, so the energy there isn't settled.", "These numbers aren't settled, and are only for information. The charges that came out stable are +1, 0 and −1. With the Fermi level at the valence-band top, the formation energy came out at 0.74 eV at a charge of 0. A localised carrier's energy is from an orbital of the distorted cell without it, and moves with its band edge from r²SCAN to HSE06. Counted from the valence-band top, the runs put the level (+1/0) at 1.72 eV and the level (0/−1) at 2.47 eV. In mid-gap the formation energy came out at 0.40 eV.", "With the Fermi level less than 0.98 eV above the valence-band top its energy is below zero, so it would form until it had pushed the Fermi level back.", "HSE06 often makes so wide a gap too narrow, by a few tenths of an eV or, in the widest, by over 2 eV, so levels may lie further from one edge or both than is given, and one just inside the true gap may be missed. The edges' error also passes into the formation energies of charged states, and of those with a shallow or localised carrier.", "The chemical potentials rest on energies at 0 K in r²SCAN+rVV10, by our DFT code, of the elements, the host and any competing phases, each relaxed within its symmetry and searched for lower magnetic states in small cells. Those phases were picked from lists of known and predicted crystals by earlier calculations and learned potentials' estimates, so one may have been missed. Unmeasured cells that seem to be only the host with a little of the guest weren't counted.", "The formation energy depends only on the difference between the two chemical potentials, and other pairs may give the same."], "on HSE06": ["Our DFT code then relaxed the perfect cell and four of the defect's structures in HSE06, on the same lattice but without dispersion forces. The perfect cell's atoms hardly moved. The valence-band top and the gap of 2.75 eV are HSE06's by our DFT code for the crystal's own cell, whose atoms were relaxed likewise, but on a k-mesh and with its symmetry kept. That hardly changed the gap.", "At each structure's end our DFT code searched for a lower electronic state, with the net spin free. The atoms were held in that search, so it can miss a state that is lower only once they have moved. For the states that count it found none more than 0.03 eV lower.", "With r²SCAN+rVV10, VASP also relaxed the states that are stable or nearly so in a larger supercell, of 96 atoms whose images lie 15.8 Å apart, and corrected them likewise. That changed their energies by +0.01 eV at +1, −0.03 eV at 0 and −0.06 eV at −1. HSE06 wasn't run in that cell, and its energies at those charges are given the same changes. Any other charge takes the change of the nearest one that was repeated without a trapped carrier. Where its own electron is spread and not trapped, that state takes the change of the one without it.", "As the Fermi level rises through the gap, the defect's charge goes from +1 to 0, then −1. (+1/0) lies 2.08 eV above the valence-band top and 0.67 eV below the conduction-band bottom. (0/−1) lies 2.14 eV above the valence-band top and 0.62 eV below the conduction-band bottom.", "Counting from the valence-band top, the study from r²SCAN+rVV10's energies, in the same gap, has (+1/0) at 1.72 eV; (0/−1) unsettled at 2.47 eV. That study's energy at a charge of 0 isn't plain r²SCAN's, whose self-interaction tends to spread a carrier. The trapped electron's energy is taken from its orbital, as calculated in the same structure without that carrier. Not all of that study's levels are settled.", "At a charge of +1, it has 4 Te at 2.65 Å, where Cd had 4 Te at 2.83 Å. At a charge of 0, with one unpaired electron and 77% of the atoms' spin on one Ga and four Te, it has 4 Te at 2.82 Å, where Cd had 4 Te at 2.83 Å. At a charge of −1, it has 3 Te at 2.89 Å and 3 Mg at 3.15 Å, where Cd had 4 Te at 2.83 Å (of which 1 Te is now 4.55 Å away), and lies 2.0 Å off the site.", "The defect's own relaxation in HSE06 gained 0.01 eV at +1, 0.00 eV at 0 and 0.00 eV at −1. With self-interaction taken out, the study in r²SCAN traps an electron 1.03 eV from the conduction-band bottom, at a charge of 0. Methods can differ by half an eV or more on such a carrier, even on one structure.", "At a charge of 0 the defect can capture a hole from the valence-band top, which frees 2.08 eV. The atoms then move, by 4.3 amu^½ Å in mass-weighted distance, and give 0.48 eV to phonons, so the emission peaks at 1.60 eV. Of that relaxation, 0.09 eV is the correction for the cell's size, mostly for the ions' polarisation beyond it. The motion and its forces are only those within the cell. By the forces that set off that motion, the phonons' mean energy is 19 meV, and so the Huang–Rhys factor is 25. That makes the band 0.23 eV wide at half its height in the cold, and 0.38 eV at 300 K. The two states' parabolas cross 1.3 eV up, which is the classical barrier to capture without light. Any error in HSE06's gap passes into these energies. Stiff modes rule the phonons' mean energy, so the Huang–Rhys factor is a lower bound. This hybrid's light, as it's calculated here, wasn't checked against measurement.", "The charge 0 is stable by only 0.03 eV, which is within this method's error, so it may not be stable at all. HSE06 often makes so wide a gap too narrow, by a few tenths of an eV or, in the widest, by over 2 eV, so levels may lie further from one edge or both than is given, and one just inside the true gap may be missed."], "on DD-RSH-CAM": ["Our DFT code then relaxed the perfect cell and four of the defect's structures in DD-RSH-CAM, on the same lattice but without dispersion forces. The perfect cell's atoms moved by up to 0.01 Å, which gained 0.00 eV, and the defect's structures were given the same moves beforehand. The valence-band top and the gap of 3.36 eV are DD-RSH-CAM's by our DFT code for the crystal's own cell, whose atoms were relaxed likewise, but on a k-mesh and with its symmetry kept. That narrowed the gap by 0.01 eV. DD-RSH-CAM's share of exact exchange falls from 100% at short range to 18% at long range, which is the inverse of the crystal's electronic permittivity, and is half way between at 0.4 Å.", "At each structure's end our DFT code searched for a lower electronic state, with the net spin free. The atoms were held in that search, so it can miss a state that is lower only once they have moved. For the states that count it found none more than 0.03 eV lower.", "With r²SCAN+rVV10, VASP also relaxed the states that are stable or nearly so in a larger supercell, of 96 atoms whose images lie 15.8 Å apart, and corrected them likewise. That changed their energies by +0.01 eV at +1, −0.03 eV at 0 and −0.06 eV at −1. DD-RSH-CAM wasn't run in that cell, and its energies at those charges are given the same changes. Any other charge takes the change of the nearest one that was repeated without a trapped carrier. Where its own electron is spread and not trapped, that state takes the change of the one without it.", "As the Fermi level rises through the gap, the defect's charge goes from +1 to 0, then −1. (+1/0) lies 2.50 eV above the valence-band top and 0.86 eV below the conduction-band bottom. (0/−1) lies 2.52 eV above the valence-band top and 0.84 eV below the conduction-band bottom.", "Counting from the valence-band top, the study from r²SCAN+rVV10's energies, in HSE06's gap of 2.8 eV, has (+1/0) at 1.72 eV; (0/−1) unsettled at 2.47 eV. That puts (+1/0) 1.03 eV below HSE06's conduction-band bottom. That study's energy at a charge of 0 isn't plain r²SCAN's, whose self-interaction tends to spread a carrier. The trapped electron's energy is taken from its orbital, as calculated in the same structure without that carrier. Not all of that study's levels are settled.", "At a charge of +1, it has 4 Te at 2.65 Å, where Cd had 4 Te at 2.84 Å. At a charge of 0, with one unpaired electron and 79% of the atoms' spin on one Ga and four Te, it has 4 Te at 2.83 Å, where Cd had 4 Te at 2.84 Å. At a charge of −1, it has 3 Te at 2.89 Å and 3 Mg at 3.15 Å, where Cd had 4 Te at 2.84 Å (of which 1 Te is now 4.56 Å away), and lies 2.0 Å off the site.", "The defect's own relaxation in DD-RSH-CAM gained 0.01 eV at +1, 0.00 eV at 0 and 0.00 eV at −1. With self-interaction taken out, the study in r²SCAN traps an electron 1.03 eV from the conduction-band bottom, at a charge of 0. Methods can differ by half an eV or more on such a carrier, even on one structure.", "At a charge of 0 the defect can capture a hole from the valence-band top, which frees 2.50 eV. The atoms then move, by 4.5 amu^½ Å in mass-weighted distance, and give 0.52 eV to phonons, so the emission peaks at 1.98 eV. Of that relaxation, 0.09 eV is the correction for the cell's size, mostly for the ions' polarisation beyond it. The motion and its forces are only those within the cell. By the forces that set off that motion, the phonons' mean energy is 19 meV, and so the Huang–Rhys factor is 27. That makes the band 0.23 eV wide at half its height in the cold, and 0.39 eV at 300 K. The two states' parabolas cross 1.9 eV up, which is the classical barrier to capture without light. Any error in DD-RSH-CAM's gap passes into these energies. Stiff modes rule the phonons' mean energy, so the Huang–Rhys factor is a lower bound. This hybrid's light, as it's calculated here, wasn't checked against measurement.", "The charge 0 is stable by only 0.01 eV, which is within this method's error, so it may not be stable at all."]}, "run_times": ["HSE06 single point, with a search for lower states, in our DFT code, 2 runs (48 atoms): 111 to 160 s each on 8 vCPUs (AMD EPYC, Intel Xeon).", "HSE06 relaxation, with a search for lower states, in our DFT code, 5 runs (48 atoms): 78 to 1,036 s each on 8 vCPUs (AMD EPYC, Intel Xeon).", "HSE06 band edges of the host in our DFT code (8 atoms): 6 s on 16 vCPUs (AMD EPYC).", "HSE06 relaxation of the host's own cell in our DFT code (8 atoms): 12 s on 8 vCPUs (Intel Xeon).", "HSE06 band edges of the host in our DFT code (8 atoms): 13 s on 8 vCPUs (Intel Xeon).", "DD-RSH-CAM single point, with a search for lower states, in our DFT code, 2 runs (48 atoms): 143 to 216 s each on 8 vCPUs (AMD EPYC, Intel Xeon).", "DD-RSH-CAM relaxation, with a search for lower states, in our DFT code, 5 runs (48 atoms): 153 to 642 s each on 8 vCPUs (AMD EPYC, Intel Xeon).", "DD-RSH-CAM band edges of the host in our DFT code (8 atoms): 9 s on 16 vCPUs (AMD EPYC).", "DD-RSH-CAM relaxation of the host's own cell in our DFT code (8 atoms): 51 s on 8 vCPUs (Intel Xeon).", "DD-RSH-CAM band edges of the host in our DFT code (8 atoms): 52 s on 8 vCPUs (Intel Xeon).", "HSE06 single point of a reference in our DFT code, 2 runs (2 to 4 atoms): 17 to 23 s each on 8 vCPUs (AMD EPYC).", "r²SCAN+rVV10 single point, with a search for lower states, in our DFT code, 4 runs (48 atoms): 48 to 113 s each on 8 vCPUs (AMD EPYC, Intel Xeon).", "r²SCAN+rVV10 single point of a reference in our DFT code, 2 runs (2 to 4 atoms): 3 to 4 s each on 8 vCPUs (AMD EPYC)."]}